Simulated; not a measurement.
{"formula": "RhZnAl2", "space_group": "I-4m2", "property": "relaxed structure and formation energy", "method": {"name": "r²SCAN", "program": "dft", "known_error": "On alloys and other crystals with few anions or none in our tests, it missed measured formation enthalpies by 0.05 eV per atom and volumes by 1.5% on average. Its competing phases and elements may have used any of our builds. Put on one zero, their energies agreed within 0.13 meV per atom in nine of ten, but about one magnetic run in fifty ended in another state."}, "notes": ["A learned potential took the relaxation's first steps, and DFT finished it. No distortion of lower symmetry was looked for, except any that an order of spins or orbitals brings, so the crystal may be unstable against one.", "The hull is built from a list of measured and predicted phases of these elements, in the same method. Most of those were relaxed by a learned potential and then loosely by DFT, which in a few left the potential's cell as it was.", "In our tests the cohesive energies of 22 transition metals missed by 0.4 eV per atom on average, and a compound carries its elements' errors in proportion.", "The states at the Fermi level are averaged over about 0.1 eV.", "A label such as Al1 counts that element's sites, in the structure's order.", "The formation energy is relative to fcc Rh, hcp Zn and fcc Al.", "Our list of phases has no other structure of this formula, so none was compared."], "values": {"formation_energy_eV_per_atom": -0.574, "energy_above_hull_meV_per_atom": 86, "cohesive_energy_eV_per_atom": 4.1, "band_gap_eV": 0.0, "states_at_fermi_level_per_eV_per_atom": 0.25, "unenhanced_sommerfeld_coefficient_mJ_per_K2_per_mol_of_atoms": 0.59, "density_g_per_cm3": 6.65, "volume_Å3_per_atom": 13.87, "magnetic_order": "none", "dimensions_of_bonding": 3, "is_polar": false, "nearest_neighbours_Å": {"Rh–Al": 2.65, "Zn–Al": 2.65}, "neighbours": {"Rh": "8 Al (4 at 2.65 and 4 at 2.72 Å) and 4 Zn at 2.72 Å [cuboctahedron]", "Zn": "8 Al (4 at 2.65 and 4 at 2.72 Å) and 4 Rh at 2.72 Å [cuboctahedron]", "Al1": "4 Rh at 2.65 Å, 4 Zn at 2.72 Å and 4 Al at 2.72 Å [cuboctahedron]", "Al2": "4 Zn at 2.65 Å, 4 Rh at 2.72 Å and 4 Al at 2.72 Å [cuboctahedron]"}, "shortest_distances_of_other_pairs_Å": {"Rh–Rh": 3.75, "Zn–Zn": 3.75}, "lowest_mixture_of_other_formulas": [{"formula": "Rh2Al5", "space_group": "P6_3/mmc", "share_of_atoms": 0.583, "formation_energy_eV_per_atom": -0.797, "structure_is_from": "the Materials Project"}, {"formula": "Zn", "share_of_atoms": 0.25}, {"formula": "RhAl", "space_group": "Pm-3m", "share_of_atoms": 0.167, "formation_energy_eV_per_atom": -1.167, "structure_is_from": "the Materials Project"}], "energy_above_that_mixture_meV_per_atom": 86}, "structure": {"cell": {"a": 3.752, "c": 7.879}, "sites": [["Rh", "2a", 0, 0, 0], ["Zn", "2c", 0, 0.5, 0.25], ["Al", "2b", 0, 0, 0.5], ["Al", "2d", 0, 0.5, 0.75]], "relaxed_in": "r²SCAN", "before_relaxation": {"source": "a calculated one from the Alexandria database", "space_group": "I-4m2", "cell": {"a": 3.781, "c": 7.978}, "sites": [["Rh", "2a", 0, 0, 0], ["Zn", "2c", 0, 0.5, 0.25], ["Al", "2b", 0, 0, 0.5], ["Al", "2d", 0, 0.5, 0.75]]}}, "notes_on_the_results": {"notes": ["No lower state came from starting with parallel spins."]}, "run_times": {"relaxation_and_ground_state": ["The learned potential PET-MAD, first guess at the structure, which DFT may not use (4 atoms): 14 s on 4 vCPUs (AMD EPYC).", "r²SCAN single point, 4 runs (4 atoms): from 6 s to 8 s (both of those: 600 k-points, spin-polarised, light settings) on 4 vCPUs (Intel Xeon), summing to 27 s.", "r²SCAN relaxation (4 atoms, 800 k-points, 5 steps): 11 s on 4 vCPUs (Intel Xeon).", "r²SCAN relaxation (4 atoms, 3,888 k-points, 5 steps): 16 s on 16 vCPUs (Intel Xeon).", "r²SCAN single point with band energies (4 atoms, 864 k-points, bands at 336 k-points): 15 s on 4 vCPUs (Intel Xeon).", "Together these used 8.7 vCPU-minutes."]}}